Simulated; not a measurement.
{"formula": "Fr2TlCrF6", "space_group": "Fm-3m", "property": "refractive index and optical absorption", "method": {"name": "r²SCAN+U by independent particles, moved to HSE06's gap, without excitons, local fields, phonons or spin–orbit coupling", "program": "dft", "known_error": "We have no test on magnets, and in our tests on 54 other crystals with direct gaps over 1.2 eV, it missed the refractive index measured below the gap by 3% on average."}, "notes": ["In a magnet one shift for all transitions is crude, and those within an ion's own shell, which colour many such crystals, are missing. If p, d or f levels of Tl form a band edge, spin–orbit coupling mixes them, which can brighten a weak or forbidden transition, though not one that parity forbids.", "Spin–orbit coupling, which is left out, narrows the band gap by an estimated 0.20 eV, and may move the onsets by as much.", "The onsets share the error of HSE06's gap. In our tests on 44 magnetic insulators of 3d metals, HSE06 missed the measured gap, mostly an edge of absorption, by 0.7 eV on average, and was usually too wide.", "Coordinates of k are in the reciprocal axes of the conventional cell.", "The remaining notes are on the crystal's structure and ground state.", "Nearly all the compounds of Fr from which the hull is built are copies of like elements' compounds, so a missing competing phase is likelier than usual.", "In our tests on five chlorides and bromides, the gap in r²SCAN with a U was up to 1.5 eV too narrow. We have tested no fluoride, whose gap may be several eV too narrow.", "With spin–orbit coupling a gap in r²SCAN+U is usually too narrow, so it needn't be nearer the real one than the gap without.", "r²SCAN+U can choose the wrong magnetic order, or give one to a crystal that really has none."], "caution": "The crystal's structure or ground state is in some doubt; see the notes after the results.", "structure": {"cell": {"a": 9.256}, "sites": [["Fr", "8c", 0.25, 0.25, 0.25], ["Tl", "4a", 0, 0, 0], ["Cr", "4b", 0.5, 0.5, 0.5], ["F", "24e", 0.292, 0, 0]], "relaxed_in": "r²SCAN+U (U = 1 eV on Cr)", "starting_structure": "a guess, made by putting other elements into another crystal's structure, with its cell estimated from like compounds, by learned potentials and a fit to DFT's volumes"}, "values": {"refractive_index_at_long_wavelengths": 1.66, "electronic_permittivity": 2.74, "refractive_index_at_589_nm": 1.67, "abbe_number": 53, "onset_of_direct_absorption_at_1_per_μm_eV": 6.53, "onset_above_band_gap_eV": 1.02, "onset_of_direct_absorption_at_10_per_μm_eV": 6.6, "direct_absorption_at_589_nm_per_μm": 0, "efficiency_of_an_ideal_solar_cell_0.5_μm_thick_by_direct_absorption_percent": 0.0}, "ground_state": {"method": "r²SCAN+U", "program": "dft", "energy_above_hull_meV_per_atom": 0, "magnetic_order": "ferromagnetic", "kind_of_order_is_decided_in_this_method": false}, "notes_on_the_results": {"notes": ["Every transition is moved up by 1.62 eV, which makes the least direct gap 5.54 eV, as in HSE06. The band gap in HSE06 is 5.51 eV, and without phonons nothing is absorbed between the two.", "The transition across r²SCAN+U's least direct gap, at a point near k = (0.46, 0.46, 0.04), is forbidden or nearly so: its Kane energy 2|p|²/m is under 0.01 eV. The first transition at that point whose mean Kane energy is 1 eV or more lies 1.18 eV higher.", "Direct absorption that is under 1 per μm, but can still matter in a thick piece, begins at the least direct gap of 5.54 eV.", "Up to 13 eV, the mean ε₂, smoothed by 0.1 eV, has peaks of 2.2 at 6.9 eV, 2.5 at 8.3 eV, 3.9 at 9.4 eV and 2.6 at 12.7 eV.", "The remaining notes are on the crystal's structure and ground state.", "The magnetic order is undecided, since the lowest states are too close to rank with confidence.", "The gap depends on the order: in r²SCAN+U and on the same k-points, another state, with opposed spins and no net moment, has a gap that is 0.15 eV wider."]}, "run_times": {"this_property": ["HSE06 single point with band energies (10 atoms, 3×3×3 k-mesh, bands at 5 k-points, spin-polarised): 18 s on 16 vCPUs (Intel Xeon).", "r²SCAN+U single point with independent-particle optics, 2 runs (10 atoms, 6×6×6 k-mesh, spin-polarised): 56 s (1 k-point for the optics, 26 empty bands) and 1.9 min (44 empty bands, k·p interpolation between the k-points) on 4 vCPUs.", "Together these used 16 vCPU-minutes."]}}